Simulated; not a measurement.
{"formula": "Sc3Cu2Zn", "space_group": "P-3m1", "property": "electric field gradients and quadrupole couplings", "method": {"name": "r²SCAN", "program": "dft", "known_error": "In our tests on 74 crystals, 83 quadrupole couplings of various elements lay typically 10% from the measured ones, and within 25% four times in five, though small ones can be far off."}, "notes": ["The gradients are for atoms at rest. Vzz is the tensor's principal value of largest size. A coupling is the size of eQVzz/h, for the isotope's tabulated quadrupole moment Q (Stone, IAEA, INDC(NDS)-0833, 2021). A site's number counts its element's sites in the structure's order."], "caution": "Some of these results are doubtful; see the notes after them.", "structure": {"cell": {"a": 4.62, "c": 11.337}, "sites": [["Sc", "2c", 0, 0, 0.245], ["Sc", "2d", "1/3", "2/3", 0.0788], ["Sc", "2d", "1/3", "2/3", 0.5828], ["Cu", "1a", 0, 0, 0], ["Cu", "1b", 0, 0, 0.5], ["Cu", "2d", "1/3", "2/3", 0.8284], ["Zn", "2d", "1/3", "2/3", 0.3295]], "relaxed_in": "r²SCAN", "starting_structure": "a calculated one from the Alexandria database"}, "values": {"sites": {"Sc1": {"Vzz_1e21_V_per_m2": 0.46, "asymmetry": 0.0, "isotope": "45Sc", "quadrupole_coupling_size_MHz": 2.45, "highest_NQR_line_MHz": 0.526}, "Sc2": {"Vzz_1e21_V_per_m2": -0.22, "asymmetry": 0.0, "isotope": "45Sc", "quadrupole_coupling_size_MHz": 1.16, "highest_NQR_line_MHz": 0.249}, "Sc3": {"Vzz_1e21_V_per_m2": -0.36, "asymmetry": 0.0, "isotope": "45Sc", "quadrupole_coupling_size_MHz": 1.93, "highest_NQR_line_MHz": 0.413}, "Cu1": {"Vzz_1e21_V_per_m2": 0.26, "asymmetry": 0.0, "Vzz_axis": "along c (towards a neighbouring Sc)", "isotope": "63Cu", "quadrupole_coupling_size_MHz": 1.37, "highest_NQR_line_MHz": 0.683}, "Cu2": {"Vzz_1e21_V_per_m2": -0.43, "asymmetry": 0.0, "Vzz_axis": "along c (towards a neighbouring Sc)", "isotope": "63Cu", "quadrupole_coupling_size_MHz": 2.29, "highest_NQR_line_MHz": 1.15}, "Cu3": {"Vzz_1e21_V_per_m2": 0.16, "asymmetry": 0.0, "Vzz_axis": "along c (towards a neighbouring Sc)", "isotope": "63Cu", "quadrupole_coupling_size_MHz": 0.874, "highest_NQR_line_MHz": 0.437}, "Zn": {"Vzz_1e21_V_per_m2": -0.31, "asymmetry": 0.0, "isotope": "67Zn", "quadrupole_coupling_size_MHz": 0.916, "highest_NQR_line_MHz": 0.275}}}, "ground_state": {"method": "r²SCAN", "program": "dft", "energy_above_hull_meV_per_atom": 7, "magnetic_order": "none"}, "notes_on_the_results": {"notes": ["By Löwdin's projections, Cu1's d orbitals hold 9.69 electrons, and dxy + dx²−y² − (dxz + dyz)/2 − dz² is 0.00, with z along the axis of Vzz; Cu2's d orbitals hold 9.69 electrons, and dxy + dx²−y² − (dxz + dyz)/2 − dz² is 0.00, with z along the axis of Vzz; Cu3's d orbitals hold 9.69 electrons, and dxy + dx²−y² − (dxz + dyz)/2 − dz² is 0.00, with z along the axis of Vzz. These counts move charge from anions to cations, so they compare only between sites with like neighbours, and to about 0.03 electron. A positive imbalance makes Vzz more positive, but uneven p orbitals, which aren't counted, often outweigh it.", "At Sc1, Sc2, Sc3 and Zn, a coarser mesh of k-points may change the gradient by up to a quarter, or by 0.04 × 10²¹ V/m² where it is small."]}, "run_times": {"this_property": ["r²SCAN single point with electric field gradients (12 atoms, 1,125 k-points): 37 s on 16 vCPUs (Intel Xeon).", "r²SCAN single point with electric field gradients (12 atoms, 540 k-points): 37 s on 4 vCPUs (Intel Xeon).", "r²SCAN single point (12 atoms, 540 k-points): 55 s on 4 vCPUs (Intel Xeon).", "Together these used 16 vCPU-minutes."]}}